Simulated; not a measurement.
{"formula": "MgTiAu2", "space_group": "Fm-3m", "property": "optical response and colour of a metal", "method": {"name": "r²SCAN", "program": "dft", "known_error": "In our tests on 21 metals, its reflectance near 633 nm missed the measured one by 4 percentage points in the median, but by 19 to 28 in copper, TiN and AuAl₂, and in an earlier test by 38 in VN."}, "notes": ["The spectrum is that of independent particles, without local fields or spin–orbit coupling. The free electrons' damping isn't calculated, but taken as 0.1 eV. The transitions between bands are smeared by 0.1 eV, and their lifetimes, which would smooth peaks and dips, are left out.", "A reflectance is a flat surface's at normal incidence, and the colour is that of its mirror reflection in daylight. They and ε are means over polarisations. The film is free-standing and has that mean ε, and the sunlight is AM1.5G. The sphere is far smaller than the wavelength, and a value for a range is a mean over photon energy.", "r²SCAN puts the filled d bands of Au too high, so any transitions from them begin too low, in a true metal by some tenths of an eV.", "The lowest plasmon is taken as the first energy at which ε₁ rises through zero with an ε₂ under 2, or under 5 if that zero is sharp. The strongest peak of energy loss can lie far higher. Over 8 eV ε₁ often grazes zero, so the plasmon can be many eV wide, and another zero could have counted. Its energy hasn't been tested against measurement."], "values": {"unscreened_plasma_energy_of_free_electrons_eV": 4.8, "lowest_plasmon_eV": 11.22, "interband_onset_eV": null, "reflectance_percent": {"450 nm": 41, "550 nm": 45, "633 nm": 46, "650 nm": 46}, "permittivity_at_633_nm": {"ε1": 0.27, "ε2": 13}, "interband_ε2": {"0.5 eV": 44, "0.75 eV": 45, "1 eV": 26, "1.25 eV": 18, "1.5 eV": 15, "2 eV": 12, "3 eV": 11, "5 eV": 9.3}, "colour_CIELAB": {"L*": 72, "a*": 0, "b*": 3, "C*": 3}, "sunlight_absorbed_by_an_opaque_piece_percent": 45, "daylight_through_a_10_nm_film_percent": 34, "absorption_of_a_small_sphere_in_water_um2_per_um3": {"400 to 700 nm": 18, "700 to 1350 nm": 7.8}, "mean_interband_ε2_from_800_to_2500_nm": 29}, "structure": {"cell": {"a": 6.494}, "sites": [["Mg", "4a", 0, 0, 0], ["Ti", "4b", 0.5, 0.5, 0.5], ["Au", "8c", 0.25, 0.25, 0.25]], "relaxed_in": "r²SCAN", "starting_structure": "a calculated one from the Alexandria database"}, "ground_state": {"method": "r²SCAN", "program": "dft", "energy_above_hull_meV_per_atom": 42, "magnetic_order": "none"}, "notes_on_the_results": {"notes": ["The mean ε₁ first rises through zero at 1.91 eV, but with an ε₂ of 13 that is too damped to count as a plasmon. The lowest zero that is sharp, or has little loss, is the plasmon at 11.22 eV.", "Up to 8 eV, the mean ε₂ of the transitions between bands has local peaks of 16 at 4.5 eV and 6.3 at 6.7 eV. It is already over 1 at 0.3 eV, the lowest energy that is looked at, so no onset is given. A clear window, in which it stays under 1 just above the plasmon, is looked for only where the plasmon lies under 5 eV.", "Between 0.5 and 5 eV, a small sphere of it in water absorbs with its most prominent peak at 3.75 eV, where its cross-section for each volume is 31 μm² per μm³ and ε is 2.5 + 8.9i. By 5 eV that cross-section has risen further, to 58. The sphere's plasmon needs ε₁ near −3.5 and a small ε₂."]}, "run_times": {"this_property": ["r²SCAN single point with independent-particle optics (4 atoms, 1,024 k-points, 57 bands, k·p interpolation between the k-points): 25 s on 4 vCPUs (AMD EPYC)."]}}